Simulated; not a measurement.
{"formula": "Mn3Cr2V(PO4)6", "space_group": "P1", "property": "electric field gradients and quadrupole couplings", "method": {"name": "r²SCAN+U (U = 1.7 eV on Mn, 1 eV on Cr and 1 eV on V)", "program": "dft", "known_error": "In our tests on 74 crystals, none a known magnet or with a U, 83 quadrupole couplings lay typically 10% from the measured ones, but small ones can be far off, and in four salts with nearly degenerate d orbitals Fe's Mössbauer splittings were mostly 1.6 to 3 times too large."}, "notes": ["The gradients are for atoms at rest. Vzz is the tensor's principal value of largest size. A coupling is the size of eQVzz/h, for the isotope's tabulated quadrupole moment Q (Stone, IAEA, INDC(NDS)-0833, 2021). A site's number counts its element's sites in the structure's order.", "The gradients are those of the magnetic state, whose order, uneven filling of the orbitals or slight distortion can give a site a gradient or an asymmetry that the structure's symmetry forbids. Where it makes a site's atoms differ, the largest is given. An NQR line leaves out the hyperfine field of that order, which would split it.", "The remaining notes are on the crystal's structure and ground state.", "In our tests on oxides, the gap in r²SCAN with a U missed measured ones by 0.5 eV on average, and was about as often too wide as too narrow.", "r²SCAN+U can choose the wrong magnetic order, or give one to a crystal that really has none.", "With a U, an order of the d orbitals can distort a crystal far more than it really does."], "caution": "Some of these results are doubtful; see the notes after them.", "values": {"sites": {"Mn1": {"Vzz_1e21_V_per_m2": -7.87, "asymmetry": 0.46, "isotope": "55Mn", "quadrupole_coupling_size_MHz": 62.8, "highest_NQR_line_MHz": 18.1}, "Mn2": {"Vzz_1e21_V_per_m2": 4.52, "asymmetry": 0.16, "isotope": "55Mn", "quadrupole_coupling_size_MHz": 36.1, "highest_NQR_line_MHz": 10.8}, "Mn3": {"Vzz_1e21_V_per_m2": -7.35, "asymmetry": 0.57, "isotope": "55Mn", "quadrupole_coupling_size_MHz": 58.6, "highest_NQR_line_MHz": 16.7}, "Cr1": {"Vzz_1e21_V_per_m2": -2.06, "asymmetry": 0.41, "isotope": "53Cr", "quadrupole_coupling_size_MHz": 7.46, "highest_NQR_line_MHz": 3.83}, "Cr2": {"Vzz_1e21_V_per_m2": -2.12, "asymmetry": 0.73, "isotope": "53Cr", "quadrupole_coupling_size_MHz": 7.68, "highest_NQR_line_MHz": 4.16}, "V": {"Vzz_1e21_V_per_m2": -8.58, "asymmetry": 0.68, "Vzz_axis": "at 67° to its shortest bond (to O)", "isotope": "51V", "quadrupole_coupling_size_MHz": 10.8, "highest_NQR_line_MHz": 2.2}, "P1": {"Vzz_1e21_V_per_m2": -4.67, "asymmetry": 0.68}, "P2": {"Vzz_1e21_V_per_m2": -4.13, "asymmetry": 0.07}, "P3": {"Vzz_1e21_V_per_m2": -3.65, "asymmetry": 0.77}, "P4": {"Vzz_1e21_V_per_m2": -2.48, "asymmetry": 0.71}, "P5": {"Vzz_1e21_V_per_m2": -3.64, "asymmetry": 0.64}, "P6": {"Vzz_1e21_V_per_m2": 2.46, "asymmetry": 0.93}, "O1": {"Vzz_1e21_V_per_m2": 9.67, "asymmetry": 0.09, "isotope": "17O", "quadrupole_coupling_size_MHz": 5.98, "highest_NQR_line_MHz": 1.79}, "O2": {"Vzz_1e21_V_per_m2": 11.2, "asymmetry": 0.42, "isotope": "17O", "quadrupole_coupling_size_MHz": 6.96, "highest_NQR_line_MHz": 2.02}, "O3": {"Vzz_1e21_V_per_m2": -10.9, "asymmetry": 0.8, "isotope": "17O", "quadrupole_coupling_size_MHz": 6.78, "highest_NQR_line_MHz": 1.85}, "O4": {"Vzz_1e21_V_per_m2": 8.49, "asymmetry": 0.3, "isotope": "17O", "quadrupole_coupling_size_MHz": 5.26, "highest_NQR_line_MHz": 1.55}, "O5": {"Vzz_1e21_V_per_m2": 11.2, "asymmetry": 0.15, "isotope": "17O", "quadrupole_coupling_size_MHz": 6.94, "highest_NQR_line_MHz": 2.07}, "O6": {"Vzz_1e21_V_per_m2": -10.7, "asymmetry": 0.8, "isotope": "17O", "quadrupole_coupling_size_MHz": 6.63, "highest_NQR_line_MHz": 1.81}, "O7": {"Vzz_1e21_V_per_m2": 11.2, "asymmetry": 0.44, "isotope": "17O", "quadrupole_coupling_size_MHz": 6.93, "highest_NQR_line_MHz": 2.01}, "O8": {"Vzz_1e21_V_per_m2": 9.65, "asymmetry": 0.21, "isotope": "17O", "quadrupole_coupling_size_MHz": 5.97, "highest_NQR_line_MHz": 1.78}, "O9": {"Vzz_1e21_V_per_m2": 9.01, "asymmetry": 0.23, "isotope": "17O", "quadrupole_coupling_size_MHz": 5.58, "highest_NQR_line_MHz": 1.66}, "O10": {"Vzz_1e21_V_per_m2": -10.2, "asymmetry": 0.99, "isotope": "17O", "quadrupole_coupling_size_MHz": 6.3, "highest_NQR_line_MHz": 1.67}, "O11": {"Vzz_1e21_V_per_m2": 11.4, "asymmetry": 0.44, "isotope": "17O", "quadrupole_coupling_size_MHz": 7.05, "highest_NQR_line_MHz": 2.04}, "O12": {"Vzz_1e21_V_per_m2": 9.88, "asymmetry": 0.23, "isotope": "17O", "quadrupole_coupling_size_MHz": 6.11, "highest_NQR_line_MHz": 1.81}, "O13": {"Vzz_1e21_V_per_m2": 11.0, "asymmetry": 0.29, "isotope": "17O", "quadrupole_coupling_size_MHz": 6.81, "highest_NQR_line_MHz": 2.01}, "O14": {"Vzz_1e21_V_per_m2": 10.9, "asymmetry": 0.5, "isotope": "17O", "quadrupole_coupling_size_MHz": 6.78, "highest_NQR_line_MHz": 1.95}, "O15": {"Vzz_1e21_V_per_m2": 9.93, "asymmetry": 0.92, "isotope": "17O", "quadrupole_coupling_size_MHz": 6.15, "highest_NQR_line_MHz": 1.65}, "O16": {"Vzz_1e21_V_per_m2": 10.5, "asymmetry": 0.31, "isotope": "17O", "quadrupole_coupling_size_MHz": 6.51, "highest_NQR_line_MHz": 1.92}, "O17": {"Vzz_1e21_V_per_m2": 11.8, "asymmetry": 0.2, "isotope": "17O", "quadrupole_coupling_size_MHz": 7.28, "highest_NQR_line_MHz": 2.17}, "O18": {"Vzz_1e21_V_per_m2": -10.6, "asymmetry": 0.96, "isotope": "17O", "quadrupole_coupling_size_MHz": 6.59, "highest_NQR_line_MHz": 1.76}, "O19": {"Vzz_1e21_V_per_m2": 9.67, "asymmetry": 0.94, "isotope": "17O", "quadrupole_coupling_size_MHz": 5.98, "highest_NQR_line_MHz": 1.6}, "O20": {"Vzz_1e21_V_per_m2": 9.84, "asymmetry": 0.38, "isotope": "17O", "quadrupole_coupling_size_MHz": 6.09, "highest_NQR_line_MHz": 1.78}, "O21": {"Vzz_1e21_V_per_m2": 11.7, "asymmetry": 0.16, "isotope": "17O", "quadrupole_coupling_size_MHz": 7.26, "highest_NQR_line_MHz": 2.17}, "O22": {"Vzz_1e21_V_per_m2": 11.3, "asymmetry": 0.54, "isotope": "17O", "quadrupole_coupling_size_MHz": 7.01, "highest_NQR_line_MHz": 2.0}, "O23": {"Vzz_1e21_V_per_m2": 9.62, "asymmetry": 0.94, "isotope": "17O", "quadrupole_coupling_size_MHz": 5.95, "highest_NQR_line_MHz": 1.59}, "O24": {"Vzz_1e21_V_per_m2": 8.87, "asymmetry": 0.18, "isotope": "17O", "quadrupole_coupling_size_MHz": 5.49, "highest_NQR_line_MHz": 1.64}}}, "structure": {"cell": {"a": 8.24, "b": 8.243, "c": 8.383, "alpha": 62.2, "beta": 62.35, "gamma": 62.45}, "sites": [["Mn", "1a", 0, 0, 0], ["Mn", "1a", 0.2049, 0.206, 0.2073], ["Mn", "1a", 0.4904, 0.5073, 0.498], ["Cr", "1a", 0.3525, 0.3552, 0.3562], ["Cr", "1a", 0.847, 0.8585, 0.8536], ["V", "1a", 0.7042, 0.7056, 0.7131], ["P", "1a", 0.1025, 0.8052, 0.4166], ["P", "1a", 0.2982, 0.6095, 0.9088], ["P", "1a", 0.4051, 0.1102, 0.8018], ["P", "1a", 0.6066, 0.9024, 0.307], ["P", "1a", 0.8001, 0.4037, 0.104], ["P", "1a", 0.8927, 0.3111, 0.6028], ["O", "1a", 0.0355, 0.8496, 0.2586], ["O", "1a", 0.0941, 0.3105, 0.4586], ["O", "1a", 0.0957, 0.772, 0.924], ["O", "1a", 0.1703, 0.9516, 0.4024], ["O", "1a", 0.2434, 0.0411, 0.8451], ["O", "1a", 0.2605, 0.5987, 0.4285], ["O", "1a", 0.2965, 0.4637, 0.1079], ["O", "1a", 0.3281, 0.5397, 0.7591], ["O", "1a", 0.3845, 0.1752, 0.9503], ["O", "1a", 0.4213, 0.2627, 0.5977], ["O", "1a", 0.4567, 0.1033, 0.306], ["O", "1a", 0.4602, 0.6934, 0.8462], ["O", "1a", 0.533, 0.75, 0.3363], ["O", "1a", 0.5949, 0.415, 0.2486], ["O", "1a", 0.6091, 0.9477, 0.7787], ["O", "1a", 0.688, 0.8381, 0.4661], ["O", "1a", 0.7352, 0.3664, 0.5243], ["O", "1a", 0.7606, 0.9229, 0.1034], ["O", "1a", 0.7773, 0.6099, 0.9454], ["O", "1a", 0.8363, 0.4621, 0.6947], ["O", "1a", 0.8565, 0.2433, 0.0283], ["O", "1a", 0.9022, 0.1067, 0.7501], ["O", "1a", 0.9417, 0.7767, 0.6194], ["O", "1a", 0.9457, 0.3824, 0.1758]], "relaxed_in": "r²SCAN+U (U = 1.7 eV on Mn, 1 eV on Cr and 1 eV on V)", "starting_structure": "a calculated one from the Materials Project"}, "ground_state": {"method": "r²SCAN+U", "program": "dft", "energy_above_hull_meV_per_atom": 90, "magnetic_order": "ferrimagnetic", "kind_of_order_is_decided_in_this_method": false}, "notes_on_the_results": {"notes": ["By Löwdin's projections, V's d orbitals hold 3.10 electrons, and dxy + dx²−y² − (dxz + dyz)/2 − dz² is −0.55, with z along the axis of Vzz. These counts move charge from anions to cations, so they compare only between sites with like neighbours, and to about 0.03 electron. A positive imbalance makes Vzz more positive, but uneven p orbitals, which aren't counted, often outweigh it.", "Where the asymmetry is near 1, Vzz's sign and axis say little.", "The remaining notes are on the crystal's structure and ground state.", "The crystal's relaxation began in space group R3 with 36 atoms in the primitive cell, and didn't keep that symmetry.", "The magnetic order is undecided, since the lowest states are too close to rank with confidence.", "The gap depends on the order: in r²SCAN+U and on the same k-points, another state, with opposed spins and no net moment, has a gap that is 0.14 eV wider.", "The electrons with a U may settle in several states, and this is the lowest that a search found in this cell."]}, "run_times": {"this_property": ["r²SCAN+U single point with electric field gradients (36 atoms, 120 k-points, spin-polarised): 4.1 min on 16 vCPUs (AMD EPYC).", "r²SCAN+U single point (36 atoms, 120 k-points, spin-polarised): 4.8 min on 16 vCPUs (AMD EPYC).", "Together these used 2.4 vCPU-hours."]}}